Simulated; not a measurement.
{"formula": "CaCu2GaS4", "space_group": "I-42m", "property": "magnetic ground state among collinear orders", "method": {"name": "r²SCAN", "program": "dft", "known_error": "On metals with no moment on V to Ni or in an f shell in our tests, it told rightly whether a magnet has a net moment or is an antiferromagnet in 4 of 7, gave moments to 7 of 18 that have no magnetic order, and made weak magnets' moments several times too large. Its competing phases and elements may have used any of our builds. Put on one zero, their energies agreed within 0.13 meV per atom in nine of ten, but about one magnetic run in fifty ended in another state."}, "notes": ["The moments are spins alone, and a site's is that within a sphere whose radius is about 0.4 of its atom's shortest bond."], "caution": "Some of these results are doubtful; see the notes after them.", "values": {"magnetic_order": "antiferromagnetic", "kind_of_order_is_decided_in_this_method": false, "net_moment_μB_per_formula_unit": 0.0, "site_moments_μB": {"Cu": [0.16, -0.16], "S": [0.04, -0.04]}, "list_of_orders": [{"order": "the ground state's order (spins opposed in all of the Cu–Cu pairs at 3.76 Å)", "energy_meV_per_magnetic_atom": -1.1}, {"order": "no moments", "energy_meV_per_magnetic_atom": 0}]}, "structure": {"cell": {"a": 6.326, "c": 7.528}, "sites": [["Ca", "2a", 0, 0, 0], ["Cu", "4d", 0, 0.5, 0.25], ["Ga", "2b", 0, 0, 0.5], ["S", "8i", 0.2077, 0.2077, 0.3274]], "relaxed_in": "r²SCAN", "starting_structure": "a calculated one from the Alexandria database"}, "ground_state": {"method": "r²SCAN", "program": "dft", "energy_above_hull_meV_per_atom": 97}, "notes_on_the_results": {"notes": ["By their coarse meshes of k-points, the list's energies can be several meV off.", "The magnetic order is undecided, since the lowest states are too close to rank with confidence. The values are for one of them. Spins are opposed in all of the Cu–Cu pairs at 3.76 Å and in none at 4.47 Å. The spins form alternating (001) layers, 3.8 Å apart. The pairs that S bridges at over 140° are Cu–S–Cu at 4.47 Å (145°), all parallel. Only some starts reach its moments, and DFT often gives such a metal moments that the real one lacks, so this one's may not be real.", "This is the lowest state found from ten collinear starts. The list's distances and energies, per Cu, are from rougher runs with fewer k-points, on the structure relaxed from parallel spins. With the full k-points, and relaxed only where that promised a gain, this state lies 2.2 meV per Cu below the state without moments. Relaxing this order promised next to no gain, so its structure is the one to which the parallel start relaxed."]}}